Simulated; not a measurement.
{"formula": "MnFeNi4", "space_group": "C2/m", "property": "Bader charges", "method": {"name": "r²SCAN, with Bader's analysis of the density", "program": "our DFT code", "known_error": "In our tests on over 100 crystals, our DFT code's and VASP's mean charges of an element differed by 0.01 e in the median, and by about 0.3 e at most, in perchlorates, where our DFT code's match a calculation with all the electrons."}, "notes": ["A Bader charge is not an oxidation state: in a salt it's usually smaller, and in an alloy it also counts how the atoms share the space.", "Our own script averages the atoms' charges, and gives any maximum of the density on a bond between two like atoms of a non-metal or metalloid to those atoms.", "Electrons between the atoms, as in an electride, count as an atom's unless the density has a maximum there.", "The remaining notes are on the crystal's structure and ground state.", "r²SCAN puts the magnetic metals Cr, Fe and Co too low in energy beside many of their compounds, so one that has been made can seem unstable, most of all where that element is among its competing phases.", "r²SCAN can give a metal moments that are too large, or that the real one lacks, and can choose the wrong order."], "values": {"mean_charges_e": {"Mn": 0.61, "Fe": 0.4, "Ni": -0.25}, "mean_basin_volumes_Å3": {"Mn": 10.4, "Fe": 10.5, "Ni": 11.7}}, "structure": {"cell": {"a": 8.168, "b": 3.35, "c": 5.221, "beta": 108.62}, "sites": [["Mn", "2a", 0, 0, 0], ["Fe", "2c", 0, 0, 0.5], ["Ni", "4i", 0.3328, 0, 0.6592], ["Ni", "4i", 0.3343, 0, 0.1739]], "relaxed_in": "r²SCAN", "starting_structure": "a calculated one from the Alexandria database"}, "ground_state": {"method": "r²SCAN", "program": "our DFT code", "energy_above_hull_meV_per_atom": 95, "magnetic_order": "ferromagnetic"}, "run_times": {"this_property": ["Our DFT code, r²SCAN single point with Bader charges (6 atoms, 1,280 k-points, spin-polarised): 29 s on 16 vCPUs (AMD EPYC)."]}}